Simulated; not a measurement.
{"material": "amorphous W₆₃Ti₁₉Al₁₈", "nominal_atomic_percent": {"Al": 18.0, "Ti": 19.0, "W": 63.0}, "how_its_cells_were_made": "The learned potential PET-MAD-S 1.6 cooled 6 melts of about 100 atoms (starting temperature 3000 to 3300 K) at 33 to 310 K/ps, with its pressure corrected to DFT's, to 45% of their starting temperature, and then to 300 K in a few ps. VASP, in r²SCAN at one k-point, without spin, then relaxed each glass's atoms and volume at 0 K. So fast a quench leaves more disorder than a real glass has, and the composition may really crystallise or unmix.", "cell": "Number 1 of 6. One cell's values scatter about the glass's.", "atoms_in_the_cell": {"Al": 18, "Ti": 19, "W": 63}, "structure": {"method": "A learned potential's quench, relaxed in r²SCAN by VASP.", "cubic_cell_side_angstrom": 11.73, "positions_angstrom": {"Al": [[8.7, 3.28, 6.54], [11.05, 5.52, 11.11], [4.95, 1.86, 9.51], [4.98, 6.49, 9.84], [2.92, 6.98, 5.36], [0.82, 10.85, 2.48], [9.35, 1.28, 8.22], [2.66, 7.18, 10.76], [4.38, 10.83, 6.99], [8.52, 5.05, 11.19], [10.83, 9.58, 10.06], [0.28, 7.73, 5.35], [9.48, 2.05, 3.18], [2.71, 1.86, 10.71], [1.27, 0.99, 6.65], [6.73, 8.46, 9.16], [3.46, 3.41, 1.03], [4.63, 5.94, 0.91]], "Ti": [[2.96, 6.18, 8.12], [8.12, 9.75, 11.18], [2.36, 0.95, 1.55], [8.17, 2.82, 0.9], [9.28, 7.52, 9.88], [3.88, 2.1, 3.5], [8.5, 8.88, 2.19], [5.19, 4.15, 8.16], [9.99, 0.35, 10.7], [2.32, 9.48, 0.84], [2.81, 11.53, 4.78], [0.75, 5.8, 3.65], [4.06, 8.92, 8.76], [2.96, 7.39, 2.43], [5.36, 7.18, 6.87], [5.75, 8.24, 2.25], [5.96, 4.07, 11.17], [10.82, 8.72, 7.51], [9.86, 5.2, 8.53]], "W": [[4.87, 8.83, 11.39], [8.32, 7.73, 7.14], [5.23, 1.37, 0.66], [4.28, 10.8, 2.66], [7.17, 10.35, 3.77], [8.55, 0.08, 1.39], [10.47, 1.36, 5.67], [11.33, 3.17, 7.4], [10.86, 3.86, 4.6], [9.2, 10.78, 6.39], [5.92, 10.93, 9.42], [1.72, 3.2, 5.25], [9.93, 5.92, 5.95], [0.37, 7.09, 8.98], [1.16, 3.35, 2.57], [0.41, 1.63, 9.33], [4.74, 9.03, 4.79], [2.2, 9.15, 3.98], [9.73, 7.1, 0.87], [10.3, 4.31, 1.75], [7.36, 0.95, 10.62], [10.03, 11.11, 3.46], [5.47, 0.18, 4.95], [8.15, 4.27, 3.94], [9.83, 6.49, 3.41], [1.63, 9.43, 9.43], [0.87, 5.43, 6.71], [5.72, 3.85, 2.51], [2.01, 9.34, 6.84], [3.33, 4.5, 10.37], [3.24, 4.85, 3.26], [6.66, 1.39, 2.83], [10.57, 10.08, 0.87], [11.48, 11.19, 8.12], [5.31, 6.15, 4.02], [8.6, 10.41, 8.81], [7.48, 5.73, 1.9], [4.11, 1.8, 6.56], [0.89, 4.58, 9.38], [1.64, 5.52, 0.88], [6.57, 1.13, 7.51], [0.89, 11.41, 11.2], [6.97, 7.2, 11.58], [6.24, 10.66, 0.96], [7.37, 7.47, 4.51], [2.51, 3.11, 8.07], [0.11, 10.43, 5.26], [6.1, 3.05, 5.29], [9.55, 8.73, 4.88], [11.11, 1.21, 1.31], [7.92, 1.0, 5.22], [2.68, 0.05, 8.71], [7.28, 5.85, 8.96], [7.64, 3.26, 9.22], [0.33, 7.94, 0.08], [10.08, 3.05, 10.42], [3.95, 4.59, 5.88], [0.72, 3.17, 0.04], [11.54, 8.48, 2.75], [7.15, 5.35, 6.4], [0.55, 1.21, 3.88], [6.78, 9.8, 6.52], [3.79, 11.2, 11.05]]}}, "density": {"method": "The volume that VASP's r²SCAN gave after the learned potential's quench.", "known_error": "Against 31 measured amorphous metals it was 3% high on average, and its root-mean-square error in a change was 9%.", "g_per_cm3": 13.4}, "resistivity": {"method": "Calculated by the Kubo–Greenwood formula, in r²SCAN without spin, by our plane-wave PAW DFT code, at 500 eV on a shifted 3×3×3 mesh. The formula's delta function is broadened to a half-width of 0.1 eV at 1/e of its height. The conductivity is averaged over the axes. The structure is VASP's relaxed one, with no thermal motion, so the temperature enters only by the Fermi function. Spin–orbit coupling, localisation beyond the cell, and a real sample's impurities, voids and surfaces are left out.", "known_error": "It narrowly missed our bar on 93 measured amorphous metals with under 40% of Mn, Fe and Co. It was about 10% low on average, and the root-mean-square error of the logarithm was 26% (32% among films), against 53% for one constant. By a split made afterwards, the 71 that are based on transition metals give 21% against 28%, with 83% of clearly different pairs in the right order, where our bar is 85%. All ten that measure over 300 µΩ cm came out at 0.4 to 0.7 of that. Only one of the 93 held nitrogen, and none was a boride or phosphide of an early transition metal.", "at_300_k_microohm_cm": 161.0, "at_other_broadenings_microohm_cm": {"0.05 eV": 164.0, "0.2 eV": 160.0, "0.4 eV": 152.0}, "notes_on_the_results": {"cautions": ["Among the checked alloys that were calculated at 100 to 200 µΩ cm, one constant did as well as this method (22%), so a small difference from another such alloy may not be real."]}}, "density_of_states": {"method": "Our sums over the same levels, in r²SCAN without spin, by our plane-wave PAW DFT code, each broadened by exp(−x²/s²) with s = 0.15 eV, and counting both spins.", "known_error": "It wasn't checked against measurements. A measured Sommerfeld coefficient is larger than the bare one, by the electrons' coupling to vibrations and spins.", "at_the_fermi_level_per_ev_and_atom": 0.7}, "run_times": ["r²SCAN ground state and Kubo–Greenwood sums in our DFT code (100 atoms): 251 s on 16 vCPUs (AMD EPYC)."]}